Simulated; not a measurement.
{"formula": "Cs2PbCu2Cl6", "space_group": "C2/m", "property": "effective masses", "method": {"name": "r²SCAN+rVV10 without spin–orbit coupling or phonons, as the bare bands' conductivity masses, averaged over each edge's carriers at 300 K", "program": "The DFT code and BoltzTraP2 26.3.1"}, "notes": ["A carrier's mass is the harmonic mean over directions.", "The distance to the next band is the least at one k-point, among the states within 0.1 eV of the edge.", "Spin–orbit coupling on its heavy atoms can change the masses markedly.", "Coordinates of k are in the reciprocal axes of the conventional cell.", "The remaining notes are on the crystal's structure and ground state.", "r²SCAN binds monovalent Cu in halides too weakly against divalent Cu and the metal, by 0.3 to 0.5 eV for each Cu atom in our tests against measurement. So it makes the real CuCl, CuBr and CuI unstable, and halides with less Cu too stable.", "r²SCAN+rVV10 puts Cu's and Ag's filled d levels too high, so such a compound's gap is typically 1 to 2 eV too narrow, and can close.", "With spin–orbit coupling a gap in r²SCAN+rVV10 is usually too narrow, so it needn't be nearer the real one than the gap without."], "caution": "Some of these results are doubtful; see the notes after them.", "values": {"electron_mass_mₑ": 0.39, "electron_masses_by_direction_mₑ": {"along b": 0.36, "at 12° from c": 0.37, "at 12° from the normal to the bc plane": 0.47}, "electron_density_of_states_mass_mₑ": 0.39, "effective_density_of_conduction_states_at_300_K_per_cm3": 6.1e+18, "conduction_bottom_at": "zone-boundary point k = (0, 0, 0.5)", "distance_to_the_next_conduction_band_eV": 1.19, "hole_mass_mₑ": 5.0, "hole_masses_by_direction_mₑ": {"along [10−1]": 3.5, "along b": 4.7, "at 22° from the normal to the ab plane": 10}, "hole_density_of_states_mass_mₑ": 7.3, "effective_density_of_valence_states_at_300_K_per_cm3": 4.9e+20, "valence_top_at": "near k = (0.04, 0.44, −0.49)", "distance_to_the_next_valence_band_eV": 0.01}, "structure": {"cell": {"a": 13.071, "b": 7.547, "c": 7.739, "beta": 120.67}, "sites": [["Cs", "4i", 0.2337, 0, 0.718], ["Pb", "2a", 0, 0, 0], ["Cu", "4i", 0.4474, 0, 0.306], ["Cl", "4i", 0.2535, 0, 0.1967], ["Cl", "8j", 0.0363, 0.2512, 0.3011]], "relaxed_in": "r²SCAN+rVV10", "starting_structure": "a calculated one from the Alexandria database"}, "ground_state": {"method": "r²SCAN+rVV10", "program": "dft", "energy_above_hull_meV_per_atom": 37, "magnetic_order": "none"}, "notes_on_the_results": {"on_the_method": {"known_error": "We have no test on bands as narrow as its holes', whose masses depend strongly on the functional, and whose real carriers often hop as small polarons."}}, "run_times": {"this_property": ["r²SCAN+rVV10 single point with band energies, 5 runs (11 atoms, 3×3×3 k-mesh): from 11 s (bands at 55 k-points) to 35 s (bands at 320 k-points) on 16 vCPUs (Intel Xeon), summing to 1.8 min.", "r²SCAN+rVV10 single point with band energies, 2 runs (11 atoms, 3×3×3 k-mesh): 11 s (bands at 1 k-point) and 14 s (bands at 14 k-points) on 4 vCPUs (Intel Xeon).", "BoltzTraP2, band interpolation and Boltzmann transport (11 atoms, 6 bands, 519 irreducible k-points): 21 s on 4 vCPUs (AMD EPYC).", "Together these used 32 vCPU-minutes."]}}